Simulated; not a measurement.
{"formula": "Ba2SnTe3", "space_group": "P-3m1", "property": "effective masses", "method": {"name": "r²SCAN+rVV10 without spin–orbit coupling or phonons, as the bare bands' conductivity masses, averaged over each edge's carriers at 300 K", "program": "The DFT code and BoltzTraP2 26.3.1", "known_error": "In our tests against HSE06 with spin–orbit coupling, r²SCAN's mean masses were 8% off for the electrons of 12 semiconductors and 13% off for the holes of nine, which were mostly too light."}, "notes": ["A carrier's mass is the harmonic mean over directions.", "The distance to the next band is the least at one k-point, among the states within 0.1 eV of the edge.", "Spin–orbit coupling on its heavy atoms can change the masses markedly.", "Coordinates of k are in the reciprocal axes of the conventional cell.", "The remaining notes are on the crystal's structure and ground state.", "The gap in r²SCAN+rVV10 is typically 20 to 30% too narrow, by our tests.", "With spin–orbit coupling a gap in r²SCAN+rVV10 is usually too narrow, so it needn't be nearer the real one than the gap without."], "structure": {"cell": {"a": 4.808, "c": 11.817}, "sites": [["Ba", "2d", "1/3", "2/3", 0.3235], ["Sn", "1a", 0, 0, 0], ["Te", "1b", 0, 0, 0.5], ["Te", "2d", "1/3", "2/3", 0.8535]], "relaxed_in": "r²SCAN+rVV10", "starting_structure": "a calculated one from the Open Quantum Materials Database"}, "values": {"electron_mass_mₑ": 0.36, "electron_masses_by_direction_mₑ": {"in the ab plane": 0.25, "along c": 2.8}, "electron_density_of_states_mass_mₑ": 0.46, "effective_density_of_conduction_states_at_300_K_per_cm3": 7.7e+18, "conduction_bottom_at": "A", "distance_to_the_next_conduction_band_eV": 0.59, "hole_mass_mₑ": 2.6, "hole_masses_by_direction_mₑ": {"in the ab plane": 2.1, "along c": 5.2}, "hole_density_of_states_mass_mₑ": 8.1, "effective_density_of_valence_states_at_300_K_per_cm3": 5.8e+20, "valence_top_at": "near k = (0, 0.15, 0.18)", "distance_to_the_next_valence_band_eV": 0.32}, "ground_state": {"method": "r²SCAN+rVV10", "program": "dft", "energy_above_hull_meV_per_atom": 55, "magnetic_order": "none"}, "run_times": {"this_property": ["r²SCAN+rVV10 single point with band energies, 2 runs (6 atoms, 50 k-points): 7 s (bands at 1 k-point) and 10 s (bands at 31 k-points) on 4 vCPUs (AMD EPYC).", "r²SCAN+rVV10 single point with band energies, 5 runs (6 atoms, 50 k-points): from 6 s (bands at 125 k-points) to 12 s (bands at 320 k-points) on 16 vCPUs (AMD EPYC), summing to 45 s.", "BoltzTraP2, band interpolation and Boltzmann transport (6 atoms, 4 bands, 584 irreducible k-points): 19 s on 4 vCPUs (AMD EPYC).", "Together these used 14 vCPU-minutes."]}}